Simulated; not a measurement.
{"material": "amorphous Nb₀.₆Hf₀.₄O₂.₃ on GaN", "family": "amorphous insulators on GaN and silicon carbide", "design": {"channel": "GaN", "host": "Nb", "guest": "Hf", "share": 0.4, "nitrogen": 0}, "what": "one periodic stack of amorphous Nb₀.₆Hf₀.₄O₂.₃ and GaN(0001), with two interfaces", "formula": "Ga120Hf12Nb18H18N120O78", "method": "Quenched from the melt with the learned potential PET-MAD, and partly relaxed in r²SCAN with the channel's inner planes held. The barriers use this stack's line-up, HSE06 edges for the channel, and dielectric-dependent PBE0 edges for the vibrating glass. The channel is two mirrored halves, whose backs are capped with hydrogen and face each other across a gap.", "check_against_measurements": {"summary": "Barriers for holes were compared with 18 photoemission values from three groups, mostly of simple oxides on GaN. A change of insulator within one group's values was 0.63 eV off, against 1.03 eV for predicting no change, but among the metal oxides alone it was hardly better than predicting no change. Barriers for electrons failed the same check (1.6 eV off, no better than no change), and oxynitrides, the interface's own dipole and the other properties are unchecked.", "properties": {"barrier for holes": {"bar": "missed, with an error in a change of 0.63 eV, where 0.5 was allowed and predicting no change gives 1.03", "least_change_taken_as_resolved": "0.65 eV"}}, "failed": {"barrier for electrons": "an error in a change of 1.63 eV, against a bar of 0.50 and 1.60 for predicting no change"}}, "known_limit": "Against 12 measured cases on GaN and SiC, ten of this method's conduction edges were within about 0.8 eV, as often high as low. MgO's was about 3 eV too low, and that of an oxide of Al and Ti 1.5 eV too high. So a change in the barrier for electrons between insulators was no better than predicting none.", "caveats": ["By our own rule, a cell is partly crystallised if its cations' strongest Bragg peak is over half a perfect crystal's. Glassy ones have 0.15 to 0.4 of it, and some lie between.", "The hybrid's gaps of these glasses can miss those of real films by about 2 eV either way. Silica's is 9.9 eV against a measured 8.9 (Afanas'ev and Stesmans, 2000), and MgO's barriers on GaN are 2.3 eV for holes and 0.1 for electrons, against a measured 1.2 and 2.8 (Supardan and colleagues, 2019)."], "quench_ps": 13.8, "partly_crystallised": false, "strongest_bragg_peak_of_the_cations": 0.42, "barriers_ev": {"electrons": 1.088, "holes": 0.967}, "r2scan_gap_at_one_k_point_ev": 2.334, "largest_force_left_ev_angstrom": 0.213, "structure_from_learned_potential": {"lattice_angstrom": [[9.567, 5.524, 0.0], [-9.567, 5.524, 0.0], [0.0, 0.0, 48.34]], "sites_fractional": [["Ga", 0.0025, 0.5028, 0.581], ["Ga", 0.169, 0.8337, 0.5801], ["Ga", 0.0038, 0.0023, 0.5797], ["Ga", 0.1704, 0.3365, 0.5808], ["Ga", 0.3338, 0.6681, 0.5811], ["Ga", 0.3367, 0.1691, 0.5807], ["Ga", 0.5047, 0.5024, 0.5798], ["Ga", 0.6678, 0.8341, 0.58], ["Ga", 0.5019, 0.0024, 0.5803], ["Ga", 0.6684, 0.333, 0.5802], ["Ga", 0.8351, 0.6687, 0.58], ["Ga", 0.8351, 0.1702, 0.5804], ["N", 0.1696, 0.6691, 0.5667], ["N", 0.3344, 0.002, 0.5673], ["N", 0.1703, 0.1698, 0.5671], ["N", 0.3374, 0.5028, 0.5675], ["N", 0.5008, 0.8348, 0.5677], ["N", 0.5021, 0.3347, 0.5671], ["N", 0.6688, 0.6681, 0.5665], ["N", 0.8357, 0.0025, 0.5679], ["N", 0.6679, 0.1671, 0.5666], ["N", 0.834, 0.5008, 0.5676], ["N", 0.0028, 0.8346, 0.5669], ["N", 0.0034, 0.3355, 0.5677], ["Ga", 0.1672, 0.667, 0.5268], ["Ga", 0.3333, 0.0003, 0.5269], ["Ga", 0.1676, 0.1674, 0.5268], ["Ga", 0.3338, 0.5005, 0.527], ["Ga", 0.4996, 0.8332, 0.527], ["Ga", 0.5002, 0.3333, 0.5268], ["Ga", 0.6669, 0.6666, 0.5265], ["Ga", 0.8337, 0.0004, 0.527], ["Ga", 0.6666, 0.1666, 0.5266], ["Ga", 0.8335, 0.5001, 0.527], ["Ga", 0.0006, 0.8334, 0.5267], ["Ga", 0.0007, 0.3338, 0.5271], ["N", 0.0, 0.5, 0.5135], ["N", 0.1667, 0.8333, 0.5135], ["N", 0.0, 0.0, 0.5135], ["N", 0.1667, 0.3333, 0.5135], ["N", 0.3333, 0.6667, 0.5135], ["N", 0.3333, 0.1667, 0.5135], ["N", 0.5, 0.5, 0.5135], ["N", 0.6667, 0.8333, 0.5135], ["N", 0.5, 0.0, 0.5135], ["N", 0.6667, 0.3333, 0.5135], ["N", 0.8333, 0.6667, 0.5135], ["N", 0.8333, 0.1667, 0.5135], ["Ga", 0.0, 0.5, 0.473], ["Ga", 0.1667, 0.8333, 0.473], ["Ga", 0.0, 0.0, 0.473], ["Ga", 0.1667, 0.3333, 0.473], ["Ga", 0.3333, 0.6667, 0.473], ["Ga", 0.3333, 0.1667, 0.473], ["Ga", 0.5, 0.5, 0.473], ["Ga", 0.6667, 0.8333, 0.473], ["Ga", 0.5, 0.0, 0.473], ["Ga", 0.6667, 0.3333, 0.473], ["Ga", 0.8333, 0.6667, 0.473], ["Ga", 0.8333, 0.1667, 0.473], ["N", 0.1667, 0.6667, 0.4597], ["N", 0.3333, 1.0, 0.4597], ["N", 0.1667, 0.1667, 0.4597], ["N", 0.3333, 0.5, 0.4597], ["N", 0.5, 0.8333, 0.4597], ["N", 0.5, 0.3333, 0.4597], ["N", 0.6667, 0.6667, 0.4597], ["N", 0.8333, 1.0, 0.4597], ["N", 0.6667, 0.1667, 0.4597], ["N", 0.8333, 0.5, 0.4597], ["N", 0.0, 0.8333, 0.4597], ["N", 1.0, 0.3333, 0.4597], ["Ga", 0.1667, 0.6667, 0.4192], ["Ga", 0.3333, 1.0, 0.4192], ["Ga", 0.1667, 0.1667, 0.4192], ["Ga", 0.3333, 0.5, 0.4192], ["Ga", 0.5, 0.8333, 0.4192], ["Ga", 0.5, 0.3333, 0.4192], ["Ga", 0.6667, 0.6667, 0.4192], ["Ga", 0.8333, 1.0, 0.4192], ["Ga", 0.6667, 0.1667, 0.4192], ["Ga", 0.8333, 0.5, 0.4192], ["Ga", 0.0, 0.8333, 0.4192], ["Ga", 1.0, 0.3333, 0.4192], ["N", 0.0, 0.5, 0.406], ["N", 0.1667, 0.8333, 0.406], ["N", 0.0, 0.0, 0.406], ["N", 0.1667, 0.3333, 0.406], ["N", 0.3333, 0.6667, 0.406], ["N", 0.3333, 0.1667, 0.406], ["N", 0.5, 0.5, 0.406], ["N", 0.6667, 0.8333, 0.406], ["N", 0.5, 0.0, 0.406], ["N", 0.6667, 0.3333, 0.406], ["N", 0.8333, 0.6667, 0.406], ["N", 0.8333, 0.1667, 0.406], ["Ga", 0.0, 0.5, 0.3655], ["Ga", 0.1667, 0.8333, 0.3655], ["Ga", 0.0, 0.0, 0.3655], ["Ga", 0.1667, 0.3333, 0.3655], ["Ga", 0.3333, 0.6667, 0.3655], ["Ga", 0.3333, 0.1667, 0.3655], ["Ga", 0.5, 0.5, 0.3655], ["Ga", 0.6667, 0.8333, 0.3655], ["Ga", 0.5, 0.0, 0.3655], ["Ga", 0.6667, 0.3333, 0.3655], ["Ga", 0.8333, 0.6667, 0.3655], ["Ga", 0.8333, 0.1667, 0.3655], ["N", 0.1667, 0.6667, 0.3523], ["N", 0.3333, 1.0, 0.3523], ["N", 0.1667, 0.1667, 0.3523], ["N", 0.3333, 0.5, 0.3523], ["N", 0.5, 0.8333, 0.3523], ["N", 0.5, 0.3333, 0.3523], ["N", 0.6667, 0.6667, 0.3523], ["N", 0.8333, 1.0, 0.3523], ["N", 0.6667, 0.1667, 0.3523], ["N", 0.8333, 0.5, 0.3523], ["N", 0.0, 0.8333, 0.3523], ["N", 1.0, 0.3333, 0.3523], ["H", 0.3333, 1.0, 0.3312], ["H", 0.1667, 0.1667, 0.3312], ["H", 0.3333, 0.5, 0.3312], ["H", 0.5, 0.8333, 0.3312], ["H", 0.6667, 0.6667, 0.3312], ["H", 0.6667, 0.1667, 0.3312], ["H", 0.8333, 0.5, 0.3312], ["H", 0.0, 0.8333, 0.3312], ["H", 1.0, 0.3333, 0.3312], ["Ga", 0.9995, 0.5028, 0.0004], ["Ga", 0.1674, 0.8358, 0.9995], ["Ga", 0.0017, 0.0032, 0.9993], ["Ga", 0.1652, 0.336, 0.9989], ["Ga", 0.3324, 0.6686, 0.999], ["Ga", 0.3326, 0.1727, 1.0], ["Ga", 0.4972, 0.5012, 0.9991], ["Ga", 0.6657, 0.8353, 0.9996], ["Ga", 0.4986, 0.0043, 0.0023], ["Ga", 0.6666, 0.3398, 0.0037], ["Ga", 0.8363, 0.6706, 0.0001], ["Ga", 0.8367, 0.172, 0.0008], ["N", 0.1674, 0.6697, 0.0129], ["N", 0.3318, 0.0037, 0.013], ["N", 0.1635, 0.17, 0.0136], ["N", 0.3309, 0.5023, 0.0129], ["N", 0.4987, 0.8347, 0.013], ["N", 0.4978, 0.3377, 0.0142], ["N", 0.667, 0.6693, 0.012], ["N", 0.8334, 0.0021, 0.0126], ["N", 0.6688, 0.1712, 0.0138], ["N", 0.837, 0.5063, 0.0148], ["N", 0.0023, 0.8376, 0.0132], ["N", 0.0, 0.3366, 0.0134], ["Ga", 0.1671, 0.6671, 0.0534], ["Ga", 0.3324, 0.0005, 0.0536], ["Ga", 0.166, 0.1673, 0.0535], ["Ga", 0.3327, 0.5, 0.0532], ["Ga", 0.4996, 0.8325, 0.0536], ["Ga", 0.4988, 0.334, 0.0541], ["Ga", 0.6667, 0.6666, 0.0531], ["Ga", 0.8339, 0.0001, 0.0534], ["Ga", 0.6676, 0.1673, 0.0543], ["Ga", 0.8349, 0.5017, 0.0544], ["Ga", 0.0006, 0.8341, 0.0535], ["Ga", 0.0007, 0.334, 0.0537], ["N", 0.0, 0.5, 0.067], ["N", 0.1667, 0.8333, 0.067], ["N", 0.0, 0.0, 0.067], ["N", 0.1667, 0.3333, 0.067], ["N", 0.3333, 0.6667, 0.067], ["N", 0.3333, 0.1667, 0.067], ["N", 0.5, 0.5, 0.067], ["N", 0.6667, 0.8333, 0.067], ["N", 0.5, 0.0, 0.067], ["N", 0.6667, 0.3333, 0.067], ["N", 0.8333, 0.6667, 0.067], ["N", 0.8333, 0.1667, 0.067], ["Ga", 0.0, 0.5, 0.1075], ["Ga", 0.1667, 0.8333, 0.1075], ["Ga", 0.0, 0.0, 0.1075], ["Ga", 0.1667, 0.3333, 0.1075], ["Ga", 0.3333, 0.6667, 0.1075], ["Ga", 0.3333, 0.1667, 0.1075], ["Ga", 0.5, 0.5, 0.1075], ["Ga", 0.6667, 0.8333, 0.1075], ["Ga", 0.5, 0.0, 0.1075], ["Ga", 0.6667, 0.3333, 0.1075], ["Ga", 0.8333, 0.6667, 0.1075], ["Ga", 0.8333, 0.1667, 0.1075], ["N", 0.1667, 0.6667, 0.1207], ["N", 0.3333, 1.0, 0.1207], ["N", 0.1667, 0.1667, 0.1207], ["N", 0.3333, 0.5, 0.1207], ["N", 0.5, 0.8333, 0.1207], ["N", 0.5, 0.3333, 0.1207], ["N", 0.6667, 0.6667, 0.1207], ["N", 0.8333, 1.0, 0.1207], ["N", 0.6667, 0.1667, 0.1207], ["N", 0.8333, 0.5, 0.1207], ["N", 0.0, 0.8333, 0.1207], ["N", 1.0, 0.3333, 0.1207], ["Ga", 0.1667, 0.6667, 0.1612], ["Ga", 0.3333, 1.0, 0.1612], ["Ga", 0.1667, 0.1667, 0.1612], ["Ga", 0.3333, 0.5, 0.1612], ["Ga", 0.5, 0.8333, 0.1612], ["Ga", 0.5, 0.3333, 0.1612], ["Ga", 0.6667, 0.6667, 0.1612], ["Ga", 0.8333, 1.0, 0.1612], ["Ga", 0.6667, 0.1667, 0.1612], ["Ga", 0.8333, 0.5, 0.1612], ["Ga", 0.0, 0.8333, 0.1612], ["Ga", 1.0, 0.3333, 0.1612], ["N", 0.0, 0.5, 0.1744], ["N", 0.1667, 0.8333, 0.1744], ["N", 0.0, 0.0, 0.1744], ["N", 0.1667, 0.3333, 0.1744], ["N", 0.3333, 0.6667, 0.1744], ["N", 0.3333, 0.1667, 0.1744], ["N", 0.5, 0.5, 0.1744], ["N", 0.6667, 0.8333, 0.1744], ["N", 0.5, 0.0, 0.1744], ["N", 0.6667, 0.3333, 0.1744], ["N", 0.8333, 0.6667, 0.1744], ["N", 0.8333, 0.1667, 0.1744], ["Ga", 0.0, 0.5, 0.2149], ["Ga", 0.1667, 0.8333, 0.2149], ["Ga", 0.0, 0.0, 0.2149], ["Ga", 0.1667, 0.3333, 0.2149], ["Ga", 0.3333, 0.6667, 0.2149], ["Ga", 0.3333, 0.1667, 0.2149], ["Ga", 0.5, 0.5, 0.2149], ["Ga", 0.6667, 0.8333, 0.2149], ["Ga", 0.5, 0.0, 0.2149], ["Ga", 0.6667, 0.3333, 0.2149], ["Ga", 0.8333, 0.6667, 0.2149], ["Ga", 0.8333, 0.1667, 0.2149], ["N", 0.1667, 0.6667, 0.2282], ["N", 0.3333, 1.0, 0.2282], ["N", 0.1667, 0.1667, 0.2282], ["N", 0.3333, 0.5, 0.2282], ["N", 0.5, 0.8333, 0.2282], ["N", 0.5, 0.3333, 0.2282], ["N", 0.6667, 0.6667, 0.2282], ["N", 0.8333, 1.0, 0.2282], ["N", 0.6667, 0.1667, 0.2282], ["N", 0.8333, 0.5, 0.2282], ["N", 0.0, 0.8333, 0.2282], ["N", 1.0, 0.3333, 0.2282], ["H", 0.3333, 1.0, 0.2493], ["H", 0.1667, 0.1667, 0.2493], ["H", 0.3333, 0.5, 0.2493], ["H", 0.5, 0.8333, 0.2493], ["H", 0.6667, 0.6667, 0.2493], ["H", 0.6667, 0.1667, 0.2493], ["H", 0.8333, 0.5, 0.2493], ["H", 0.0, 0.8333, 0.2493], ["H", 1.0, 0.3333, 0.2493], ["O", 0.2109, 0.2157, 0.8581], ["Nb", 0.7134, 0.2025, 0.6459], ["O", 0.458, 0.8328, 0.863], ["Nb", 0.2034, 0.7106, 0.933], ["O", 0.5214, 0.5041, 0.6192], ["O", 0.3093, 0.3594, 0.9152], ["O", 0.8979, 0.6799, 0.838], ["Hf", 0.5255, 0.3493, 0.6446], ["O", 0.5166, 0.6469, 0.6637], ["O", 0.3256, 0.8455, 0.9098], ["O", 0.8389, 0.6996, 0.6178], ["O", 0.974, 0.4167, 0.7619], ["O", 0.8424, 0.3619, 0.8225], ["O", 0.8342, 0.8214, 0.6638], ["Nb", 0.3554, 0.9938, 0.6451], ["O", 0.8874, 0.1689, 0.7871], ["O", 0.0319, 0.2072, 0.9132], ["O", 0.6153, 0.0016, 0.9091], ["Nb", 0.4794, 0.9912, 0.8797], ["O", 0.0322, 0.0102, 0.6177], ["O", 0.4741, 0.6454, 0.9066], ["O", 0.8158, 0.3602, 0.6641], ["O", 0.6974, 0.7809, 0.8594], ["Hf", 0.9875, 0.346, 0.9328], ["O", 0.8486, 0.6885, 0.7143], ["O", 0.3334, 0.0096, 0.8597], ["Hf", 0.3358, 0.39, 0.8293], ["O", 0.1459, 0.3346, 0.9606], ["O", 0.4993, 0.1882, 0.8958], ["O", 0.1552, 0.0126, 0.9161], ["O", 0.6598, 0.8097, 0.6177], ["O", 0.0159, 0.967, 0.8503], ["O", 0.7878, 0.1564, 0.7309], ["O", 0.8644, 0.6809, 0.9619], ["O", 0.4954, 0.4429, 0.8653], ["O", 0.5221, 0.0246, 0.964], ["O", 0.8547, 0.9658, 0.7221], ["O", 0.9449, 0.7096, 0.7719], ["Hf", 0.0006, 0.8393, 0.6427], ["O", 0.7368, 0.0806, 0.6725], ["O", 0.0203, 0.1193, 0.6711], ["O", 0.8026, 0.34, 0.9257], ["O", 0.3225, 0.1979, 0.9637], ["Hf", 0.1122, 0.3111, 0.8762], ["O", 0.9774, 0.2573, 0.844], ["O", 0.9974, 0.6793, 0.664], ["O", 0.8559, 0.901, 0.7725], ["O", 0.4739, 0.5887, 0.8251], ["Nb", 0.8229, 0.2913, 0.8571], ["Nb", 0.871, 0.8013, 0.8626], ["O", 0.6631, 0.8672, 0.9612], ["Nb", 0.8425, 0.549, 0.6922], ["Nb", 0.8063, 0.4955, 0.9414], ["O", 0.1737, 0.8351, 0.6194], ["Hf", 0.3349, 0.5095, 0.6451], ["O", 0.1567, 0.8997, 0.814], ["O", 0.3391, 0.2065, 0.8166], ["O", 0.3139, 0.645, 0.6191], ["O", 0.3221, 0.6717, 0.96], ["Nb", 0.886, 0.1086, 0.696], ["O", 0.1895, 0.0036, 0.6592], ["O", 0.8189, 0.1862, 0.618], ["Hf", 0.1812, 0.1755, 0.9374], ["O", 0.748, 0.3938, 0.7169], ["O", 0.9624, 0.3664, 0.8876], ["O", 0.4915, 0.0083, 0.6186], ["O", 0.6504, 0.3141, 0.6184], ["O", 0.1943, 0.3344, 0.619], ["O", 0.8355, 0.1716, 0.9605], ["O", 0.9854, 0.4924, 0.9621], ["O", 0.6505, 0.1195, 0.8602], ["O", 0.6134, 0.9365, 0.771], ["Hf", 0.1485, 0.6435, 0.6451], ["O", 0.9996, 0.5387, 0.7064], ["O", 0.0154, 0.9987, 0.9609], ["O", 0.0164, 0.5251, 0.6177], ["O", 0.3467, 0.1753, 0.6198], ["O", 0.3176, 0.8383, 0.663], ["Nb", 0.7851, 0.0252, 0.7615], ["O", 0.1689, 0.8249, 0.9605], ["Nb", 0.5832, 0.3749, 0.8876], ["Nb", 0.9044, 0.3667, 0.7272], ["O", 0.1905, 0.3768, 0.8049], ["O", 0.0054, 0.2973, 0.7053], ["O", 0.081, 0.5909, 0.8077], ["O", 0.2751, 0.4849, 0.8619], ["O", 0.3475, 0.3359, 0.6616], ["Nb", 0.6771, 0.6974, 0.6437], ["O", 0.5117, 0.1653, 0.6617], ["O", 0.7414, 0.4058, 0.8687], ["O", 0.6828, 0.5158, 0.6648], ["O", 0.1777, 0.5244, 0.9202], ["O", 0.6783, 0.3943, 0.9676], ["Nb", 0.9277, 0.8378, 0.7437], ["O", 0.4753, 0.5291, 0.9622], ["O", 0.1, 0.9541, 0.7383], ["O", 0.675, 0.5041, 0.9168], ["Hf", 0.4831, 0.6599, 0.8623], ["Nb", 0.363, 0.5287, 0.9337], ["Nb", 0.0184, 0.7129, 0.8064], ["O", 0.8905, 0.7943, 0.9002], ["Hf", 0.0067, 0.3617, 0.8012], ["O", 0.1951, 0.5205, 0.6662], ["Nb", 0.2242, 0.0616, 0.8393], ["Hf", 0.0129, 0.8464, 0.9348], ["O", 0.0203, 0.6645, 0.9206], ["Nb", 0.662, 0.0185, 0.9458], ["Hf", 0.1726, 0.1718, 0.6433]]}, "structure_after_r2scan": {"lattice_angstrom": [[9.567, 5.524, 0.0], [-9.567, 5.524, 0.0], [0.0, 0.0, 48.34]], "sites_fractional": [["Ga", 0.0014, 0.5004, 0.5809], ["Ga", 0.1681, 0.8315, 0.5802], ["Ga", 0.003, 0.9997, 0.5799], ["Ga", 0.1689, 0.3334, 0.5808], ["Ga", 0.3326, 0.6651, 0.5812], ["Ga", 0.3353, 0.1664, 0.5808], ["Ga", 0.5037, 0.5, 0.5799], ["Ga", 0.6668, 0.8314, 0.5802], ["Ga", 0.501, 0.0002, 0.5803], ["Ga", 0.6672, 0.3305, 0.5802], ["Ga", 0.8342, 0.6666, 0.5801], ["Ga", 0.8336, 0.1678, 0.5802], ["N", 0.1689, 0.667, 0.5668], ["N", 0.3337, 0.9997, 0.5673], ["N", 0.1693, 0.1673, 0.5672], ["N", 0.3362, 0.5001, 0.5676], ["N", 0.4999, 0.8325, 0.5678], ["N", 0.5009, 0.3325, 0.5672], ["N", 0.6679, 0.6659, 0.5666], ["N", 0.8348, 0.0001, 0.5681], ["N", 0.6666, 0.165, 0.5665], ["N", 0.8329, 0.4988, 0.5676], ["N", 0.002, 0.8325, 0.567], ["N", 0.0023, 0.3331, 0.5676], ["Ga", 0.1671, 0.6668, 0.5268], ["Ga", 0.3333, 0.0001, 0.5269], ["Ga", 0.1674, 0.1671, 0.5269], ["Ga", 0.3337, 0.5002, 0.5271], ["Ga", 0.4995, 0.833, 0.5272], ["Ga", 0.5, 0.3332, 0.5269], ["Ga", 0.6669, 0.6664, 0.5266], ["Ga", 0.8336, 0.0002, 0.5271], ["Ga", 0.6665, 0.1664, 0.5266], ["Ga", 0.8334, 0.4999, 0.5271], ["Ga", 0.0005, 0.8331, 0.5267], ["Ga", 0.0006, 0.3336, 0.5271], ["N", 0.0, 0.5, 0.5135], ["N", 0.1667, 0.8333, 0.5135], ["N", 0.0, 0.0, 0.5135], ["N", 0.1667, 0.3333, 0.5135], ["N", 0.3333, 0.6667, 0.5135], ["N", 0.3333, 0.1667, 0.5135], ["N", 0.5, 0.5, 0.5135], ["N", 0.6667, 0.8333, 0.5135], ["N", 0.5, 0.0, 0.5135], ["N", 0.6667, 0.3333, 0.5135], ["N", 0.8333, 0.6667, 0.5135], ["N", 0.8333, 0.1667, 0.5135], ["Ga", 0.0, 0.5, 0.473], ["Ga", 0.1667, 0.8333, 0.473], ["Ga", 0.0, 0.0, 0.473], ["Ga", 0.1667, 0.3333, 0.473], ["Ga", 0.3333, 0.6667, 0.473], ["Ga", 0.3333, 0.1667, 0.473], ["Ga", 0.5, 0.5, 0.473], ["Ga", 0.6667, 0.8333, 0.473], ["Ga", 0.5, 0.0, 0.473], ["Ga", 0.6667, 0.3333, 0.473], ["Ga", 0.8333, 0.6667, 0.473], ["Ga", 0.8333, 0.1667, 0.473], ["N", 0.1667, 0.6667, 0.4597], ["N", 0.3333, 1.0, 0.4597], ["N", 0.1667, 0.1667, 0.4597], ["N", 0.3333, 0.5, 0.4597], ["N", 0.5, 0.8333, 0.4597], ["N", 0.5, 0.3333, 0.4597], ["N", 0.6667, 0.6667, 0.4597], ["N", 0.8333, 1.0, 0.4597], ["N", 0.6667, 0.1667, 0.4597], ["N", 0.8333, 0.5, 0.4597], ["N", 0.0, 0.8333, 0.4597], ["N", 1.0, 0.3333, 0.4597], ["Ga", 0.1667, 0.6667, 0.4192], ["Ga", 0.3333, 1.0, 0.4192], ["Ga", 0.1667, 0.1667, 0.4192], ["Ga", 0.3333, 0.5, 0.4192], ["Ga", 0.5, 0.8333, 0.4192], ["Ga", 0.5, 0.3333, 0.4192], ["Ga", 0.6667, 0.6667, 0.4192], ["Ga", 0.8333, 1.0, 0.4192], ["Ga", 0.6667, 0.1667, 0.4192], ["Ga", 0.8333, 0.5, 0.4192], ["Ga", 0.0, 0.8333, 0.4192], ["Ga", 1.0, 0.3333, 0.4192], ["N", 0.0, 0.5, 0.406], ["N", 0.1667, 0.8333, 0.406], ["N", 0.0, 0.0, 0.406], ["N", 0.1667, 0.3333, 0.406], ["N", 0.3333, 0.6667, 0.406], ["N", 0.3333, 0.1667, 0.406], ["N", 0.5, 0.5, 0.406], ["N", 0.6667, 0.8333, 0.406], ["N", 0.5, 0.0, 0.406], ["N", 0.6667, 0.3333, 0.406], ["N", 0.8333, 0.6667, 0.406], ["N", 0.8333, 0.1667, 0.406], ["Ga", 0.0, 0.5, 0.3655], ["Ga", 0.1667, 0.8333, 0.3655], ["Ga", 0.0, 0.0, 0.3655], ["Ga", 0.1667, 0.3333, 0.3655], ["Ga", 0.3333, 0.6667, 0.3655], ["Ga", 0.3333, 0.1667, 0.3655], ["Ga", 0.5, 0.5, 0.3655], ["Ga", 0.6667, 0.8333, 0.3655], ["Ga", 0.5, 0.0, 0.3655], ["Ga", 0.6667, 0.3333, 0.3655], ["Ga", 0.8333, 0.6667, 0.3655], ["Ga", 0.8333, 0.1667, 0.3655], ["N", 0.1667, 0.6667, 0.3523], ["N", 0.3333, 1.0, 0.3523], ["N", 0.1667, 0.1667, 0.3523], ["N", 0.3333, 0.5, 0.3523], ["N", 0.5, 0.8333, 0.3523], ["N", 0.5, 0.3333, 0.3523], ["N", 0.6667, 0.6667, 0.3523], ["N", 0.8333, 1.0, 0.3523], ["N", 0.6667, 0.1667, 0.3523], ["N", 0.8333, 0.5, 0.3523], ["N", 0.0, 0.8333, 0.3523], ["N", 1.0, 0.3333, 0.3523], ["H", 0.3333, 1.0, 0.3312], ["H", 0.1667, 0.1667, 0.3312], ["H", 0.3333, 0.5, 0.3312], ["H", 0.5, 0.8333, 0.3312], ["H", 0.6667, 0.6667, 0.3312], ["H", 0.6667, 0.1667, 0.3312], ["H", 0.8333, 0.5, 0.3312], ["H", 0.0, 0.8333, 0.3312], ["H", 1.0, 0.3333, 0.3312], ["Ga", 0.9994, 0.4999, 0.9998], ["Ga", 0.1651, 0.832, 0.9996], ["Ga", 0.9999, 0.9994, 0.9991], ["Ga", 0.1659, 0.3334, 0.9985], ["Ga", 0.3303, 0.665, 0.9991], ["Ga", 0.3313, 0.168, 0.0], ["Ga", 0.4967, 0.4998, 0.9994], ["Ga", 0.664, 0.8326, 0.9995], ["Ga", 0.4973, 0.0012, 0.0023], ["Ga", 0.6653, 0.3375, 0.0032], ["Ga", 0.8339, 0.6665, 0.0001], ["Ga", 0.8345, 0.1681, 1.0], ["N", 0.1661, 0.6667, 0.0131], ["N", 0.3302, 0.9994, 0.0132], ["N", 0.1624, 0.167, 0.0132], ["N", 0.3298, 0.4996, 0.0131], ["N", 0.4971, 0.8317, 0.013], ["N", 0.496, 0.3349, 0.0141], ["N", 0.6659, 0.6672, 0.0122], ["N", 0.8321, 0.9996, 0.0124], ["N", 0.6681, 0.1691, 0.0135], ["N", 0.8368, 0.5033, 0.0144], ["N", 0.0002, 0.8342, 0.0131], ["N", 0.9994, 0.3328, 0.0127], ["Ga", 0.1668, 0.6667, 0.0534], ["Ga", 0.3321, 0.9999, 0.0537], ["Ga", 0.1657, 0.167, 0.0533], ["Ga", 0.3323, 0.4996, 0.0533], ["Ga", 0.4993, 0.8321, 0.0536], ["Ga", 0.4986, 0.3337, 0.054], ["Ga", 0.6666, 0.6665, 0.0532], ["Ga", 0.8337, 1.0, 0.0532], ["Ga", 0.6676, 0.1672, 0.054], ["Ga", 0.8349, 0.5014, 0.0541], ["Ga", 0.0003, 0.8337, 0.0534], ["Ga", 0.0006, 0.3334, 0.0533], ["N", 0.0, 0.5, 0.067], ["N", 0.1667, 0.8333, 0.067], ["N", 0.0, 0.0, 0.067], ["N", 0.1667, 0.3333, 0.067], ["N", 0.3333, 0.6667, 0.067], ["N", 0.3333, 0.1667, 0.067], ["N", 0.5, 0.5, 0.067], ["N", 0.6667, 0.8333, 0.067], ["N", 0.5, 0.0, 0.067], ["N", 0.6667, 0.3333, 0.067], ["N", 0.8333, 0.6667, 0.067], ["N", 0.8333, 0.1667, 0.067], ["Ga", 0.0, 0.5, 0.1075], ["Ga", 0.1667, 0.8333, 0.1075], ["Ga", 0.0, 0.0, 0.1075], ["Ga", 0.1667, 0.3333, 0.1075], ["Ga", 0.3333, 0.6667, 0.1075], ["Ga", 0.3333, 0.1667, 0.1075], ["Ga", 0.5, 0.5, 0.1075], ["Ga", 0.6667, 0.8333, 0.1075], ["Ga", 0.5, 0.0, 0.1075], ["Ga", 0.6667, 0.3333, 0.1075], ["Ga", 0.8333, 0.6667, 0.1075], ["Ga", 0.8333, 0.1667, 0.1075], ["N", 0.1667, 0.6667, 0.1207], ["N", 0.3333, 1.0, 0.1207], ["N", 0.1667, 0.1667, 0.1207], ["N", 0.3333, 0.5, 0.1207], ["N", 0.5, 0.8333, 0.1207], ["N", 0.5, 0.3333, 0.1207], ["N", 0.6667, 0.6667, 0.1207], ["N", 0.8333, 1.0, 0.1207], ["N", 0.6667, 0.1667, 0.1207], ["N", 0.8333, 0.5, 0.1207], ["N", 0.0, 0.8333, 0.1207], ["N", 1.0, 0.3333, 0.1207], ["Ga", 0.1667, 0.6667, 0.1612], ["Ga", 0.3333, 1.0, 0.1612], ["Ga", 0.1667, 0.1667, 0.1612], ["Ga", 0.3333, 0.5, 0.1612], ["Ga", 0.5, 0.8333, 0.1612], ["Ga", 0.5, 0.3333, 0.1612], ["Ga", 0.6667, 0.6667, 0.1612], ["Ga", 0.8333, 1.0, 0.1612], ["Ga", 0.6667, 0.1667, 0.1612], ["Ga", 0.8333, 0.5, 0.1612], ["Ga", 0.0, 0.8333, 0.1612], ["Ga", 1.0, 0.3333, 0.1612], ["N", 0.0, 0.5, 0.1744], ["N", 0.1667, 0.8333, 0.1744], ["N", 0.0, 0.0, 0.1744], ["N", 0.1667, 0.3333, 0.1744], ["N", 0.3333, 0.6667, 0.1744], ["N", 0.3333, 0.1667, 0.1744], ["N", 0.5, 0.5, 0.1744], ["N", 0.6667, 0.8333, 0.1744], ["N", 0.5, 0.0, 0.1744], ["N", 0.6667, 0.3333, 0.1744], ["N", 0.8333, 0.6667, 0.1744], ["N", 0.8333, 0.1667, 0.1744], ["Ga", 0.0, 0.5, 0.2149], ["Ga", 0.1667, 0.8333, 0.2149], ["Ga", 0.0, 0.0, 0.2149], ["Ga", 0.1667, 0.3333, 0.2149], ["Ga", 0.3333, 0.6667, 0.2149], ["Ga", 0.3333, 0.1667, 0.2149], ["Ga", 0.5, 0.5, 0.2149], ["Ga", 0.6667, 0.8333, 0.2149], ["Ga", 0.5, 0.0, 0.2149], ["Ga", 0.6667, 0.3333, 0.2149], ["Ga", 0.8333, 0.6667, 0.2149], ["Ga", 0.8333, 0.1667, 0.2149], ["N", 0.1667, 0.6667, 0.2282], ["N", 0.3333, 1.0, 0.2282], ["N", 0.1667, 0.1667, 0.2282], ["N", 0.3333, 0.5, 0.2282], ["N", 0.5, 0.8333, 0.2282], ["N", 0.5, 0.3333, 0.2282], ["N", 0.6667, 0.6667, 0.2282], ["N", 0.8333, 1.0, 0.2282], ["N", 0.6667, 0.1667, 0.2282], ["N", 0.8333, 0.5, 0.2282], ["N", 0.0, 0.8333, 0.2282], ["N", 1.0, 0.3333, 0.2282], ["H", 0.3333, 1.0, 0.2493], ["H", 0.1667, 0.1667, 0.2493], ["H", 0.3333, 0.5, 0.2493], ["H", 0.5, 0.8333, 0.2493], ["H", 0.6667, 0.6667, 0.2493], ["H", 0.6667, 0.1667, 0.2493], ["H", 0.8333, 0.5, 0.2493], ["H", 0.0, 0.8333, 0.2493], ["H", 1.0, 0.3333, 0.2493], ["O", 0.1662, 0.1783, 0.8574], ["Nb", 0.7073, 0.1936, 0.6456], ["O", 0.4188, 0.8048, 0.863], ["Nb", 0.1822, 0.6844, 0.9347], ["O", 0.518, 0.4989, 0.6192], ["O", 0.3391, 0.3392, 0.9175], ["O", 0.8598, 0.6433, 0.8406], ["Hf", 0.5222, 0.3426, 0.6447], ["O", 0.5131, 0.6416, 0.6639], ["O", 0.3022, 0.8225, 0.9112], ["O", 0.8381, 0.6951, 0.6179], ["O", 0.9416, 0.3877, 0.7629], ["O", 0.7963, 0.3387, 0.8246], ["O", 0.8308, 0.8151, 0.6639], ["Nb", 0.3513, 0.9876, 0.6451], ["O", 0.8386, 0.1365, 0.7869], ["O", 0.0361, 0.205, 0.913], ["O", 0.5928, 0.9808, 0.9092], ["Nb", 0.4401, 0.9635, 0.8813], ["O", 0.0308, 0.0043, 0.6178], ["O", 0.4452, 0.614, 0.9058], ["O", 0.8081, 0.353, 0.6637], ["O", 0.6555, 0.7393, 0.8616], ["Hf", 0.9755, 0.3361, 0.9325], ["O", 0.8389, 0.6721, 0.7141], ["O", 0.2963, 0.9802, 0.8599], ["Hf", 0.2992, 0.3555, 0.8293], ["O", 0.1587, 0.3321, 0.9594], ["O", 0.4538, 0.1466, 0.8986], ["O", 0.1407, 0.9958, 0.9149], ["O", 0.657, 0.8031, 0.6177], ["O", 0.9717, 0.9289, 0.8503], ["O", 0.7685, 0.1366, 0.7295], ["O", 0.851, 0.6724, 0.9618], ["O", 0.4493, 0.3874, 0.8637], ["O", 0.5172, 0.0171, 0.9641], ["O", 0.8422, 0.949, 0.7222], ["O", 0.9026, 0.6738, 0.7741], ["Hf", 0.9966, 0.8327, 0.6432], ["O", 0.7324, 0.0726, 0.6718], ["O", 0.0149, 0.1088, 0.6712], ["O", 0.7937, 0.3372, 0.9272], ["O", 0.3145, 0.1716, 0.9635], ["Hf", 0.0662, 0.2757, 0.8732], ["O", 0.9203, 0.2186, 0.8437], ["O", 0.9945, 0.6719, 0.6642], ["O", 0.8126, 0.8667, 0.7722], ["O", 0.4343, 0.5555, 0.8257], ["Nb", 0.7738, 0.2668, 0.8591], ["Nb", 0.8322, 0.7659, 0.8646], ["O", 0.6576, 0.8594, 0.9612], ["Nb", 0.837, 0.5355, 0.6917], ["Nb", 0.7859, 0.4914, 0.9393], ["O", 0.1718, 0.8306, 0.6193], ["Hf", 0.3321, 0.5037, 0.6452], ["O", 0.1144, 0.8599, 0.815], ["O", 0.2946, 0.1678, 0.8158], ["O", 0.3124, 0.64, 0.6191], ["O", 0.3102, 0.6553, 0.9604], ["Nb", 0.8769, 0.0923, 0.6959], ["O", 0.1869, 0.9982, 0.6594], ["O", 0.8136, 0.18, 0.6177], ["Hf", 0.1779, 0.1592, 0.937], ["O", 0.7334, 0.3774, 0.7158], ["O", 0.9268, 0.3352, 0.888], ["O", 0.4898, 0.0052, 0.6185], ["O", 0.6459, 0.3093, 0.6181], ["O", 0.1904, 0.328, 0.619], ["O", 0.8316, 0.1631, 0.9597], ["O", 0.9967, 0.49, 0.9616], ["O", 0.6059, 0.09, 0.8609], ["O", 0.5762, 0.906, 0.765], ["Hf", 0.146, 0.638, 0.6451], ["O", 0.9865, 0.5179, 0.7066], ["O", 0.0095, 0.9902, 0.9607], ["O", 0.0146, 0.5198, 0.6176], ["O", 0.3432, 0.1691, 0.6197], ["O", 0.3154, 0.8329, 0.663], ["Nb", 0.752, 0.9965, 0.7598], ["O", 0.1538, 0.8087, 0.961], ["Nb", 0.5162, 0.334, 0.8926], ["Nb", 0.8823, 0.3435, 0.7275], ["O", 0.1419, 0.3387, 0.8079], ["O", 0.9909, 0.2803, 0.7056], ["O", 0.0409, 0.5535, 0.8095], ["O", 0.2389, 0.4488, 0.8628], ["O", 0.344, 0.3302, 0.6613], ["Nb", 0.6728, 0.6902, 0.6438], ["O", 0.5078, 0.1593, 0.6617], ["O", 0.6815, 0.3579, 0.8743], ["O", 0.6788, 0.5109, 0.664], ["O", 0.1657, 0.5077, 0.9196], ["O", 0.6703, 0.3911, 0.9675], ["Nb", 0.9002, 0.8087, 0.7457], ["O", 0.4724, 0.5259, 0.9625], ["O", 0.0739, 0.9265, 0.7438], ["O", 0.6456, 0.4857, 0.9167], ["Hf", 0.4415, 0.6349, 0.8621], ["Nb", 0.3483, 0.5031, 0.9348], ["Nb", 0.9765, 0.6736, 0.8085], ["O", 0.867, 0.7727, 0.9021], ["Hf", 0.9577, 0.324, 0.8031], ["O", 0.191, 0.5143, 0.6659], ["Nb", 0.1831, 0.0256, 0.8389], ["Hf", 0.0013, 0.8329, 0.9349], ["O", 0.0001, 0.6448, 0.9212], ["Nb", 0.6526, 0.0073, 0.9451], ["Hf", 0.1688, 0.1662, 0.6436]]}, "definitions": "The barrier for holes is the channel's valence edge less the insulator's, and that for electrons is the insulator's conduction edge less the channel's. By our own rule, the glass's valence edge passes over one filled level for every 20 anions, which in oxides usually puts it 0.2 to 0.7 eV under the highest, and with nitrogen can put it further. Its conduction edge passes over up to as many empty levels that are spread over fewer than ten atoms.", "run_times": ["r²SCAN and HSE06 on the channel's crystal (4 atoms): 11 s on 16 vCPUs (Intel Xeon).", "melt, quench and vibrations of the glass with PET-MAD, 6 runs (99 atoms): 2,102 to 2,988 s each on 4 vCPUs (AMD EPYC).", "r²SCAN relaxation of the glass in the DFT code, 6 runs (99 atoms): 211 to 707 s each on 16 vCPUs (AMD EPYC, Intel Xeon).", "levels of the glass in the DFT code, once with HSE06 and twice with dielectric-dependent PBE0, 6 runs (99 atoms): 361 to 695 s each on 16 vCPUs (AMD EPYC, Intel Xeon).", "melt and quench of the insulator on the channel with PET-MAD, 10 runs (276 atoms): 835 to 1,958 s each on 16 vCPUs (AMD EPYC, Intel Xeon).", "r²SCAN relaxation of the stack in the DFT code, 10 runs (366 atoms): 348 to 1,530 s each on 16 vCPUs (AMD EPYC, Intel Xeon)."]}